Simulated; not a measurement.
{"formula": "La2MnIr3Sb4", "space_group": "P-4m2", "property": "magnetic ground state among collinear orders", "method": {"name": "r²SCAN", "program": "dft", "known_error": "On metals of V to Ni other than oxides and halides in our tests, it told rightly whether a magnet has a net moment or is an antiferromagnet in 82 of 96, made strong magnets' net moments 14% too large on average, and gave moments to 13 of 22 that have no magnetic order. Its competing phases and elements may have used any of our builds. Put on one zero, their energies agreed within 0.13 meV per atom in nine of ten, but about one magnetic run in fifty ended in another state."}, "notes": ["The moments are spins alone, and a site's is that within a sphere whose radius is about 0.4 of its atom's shortest bond.", "A label such as Ir1 counts that element's sites, in the structure's order.", "The values with spin–orbit coupling rest on a further run, with no atom moved and the spins started along c. All the others leave it out.", "Moments that are too large can reverse the polarisation's sign, as they do in iron.", "In our tests r²SCAN made most magnetic metals' net moments too large, a few by over half. A weak moment can be several times too large, and even a large one may not be real."], "caution": "Some of these results are doubtful; see the notes after them.", "structure": {"cell": {"a": 4.569, "c": 10.684}, "sites": [["La", "2g", 0, 0.5, 0.252], ["Mn", "1a", 0, 0, 0], ["Ir", "1b", 0.5, 0.5, 0], ["Ir", "2g", 0, 0.5, 0.6189], ["Sb", "1c", 0.5, 0.5, 0.5], ["Sb", "1d", 0, 0, 0.5], ["Sb", "2g", 0, 0.5, 0.8644]], "relaxed_in": "r²SCAN", "starting_structure": "a calculated one from the Alexandria database"}, "values": {"magnetic_order": "ferromagnetic", "kind_of_order_is_decided_in_this_method": false, "net_moment_μB_per_formula_unit": 4.04, "magnetisation_T": 0.21, "site_moments_μB": {"Mn": 3.94, "Ir1": 0.12, "Sb3": -0.04}, "spin_polarisation_at_fermi_level_percent": -3, "with_spin_orbit": {"sizes_of_spin_moments_μB": {"Mn": 3.93}, "net_spin_moment_μB_per_formula_unit": 3.97}, "without_it_on_the_same_k_points": {"sizes_of_spin_moments_μB": {"Mn": 3.94}, "net_spin_moment_μB_per_formula_unit": 3.96}, "list_of_orders": [{"order": "spins opposed in half of the Mn–Mn pairs at 4.57 Å and half at 10.68 Å", "energy_meV_per_magnetic_atom": -6.0}, {"order": "spins opposed in all of the Mn–Mn pairs at 4.57 Å and all at 10.68 Å", "energy_meV_per_magnetic_atom": -3.9}, {"order": "parallel spins", "energy_meV_per_magnetic_atom": 0}, {"order": "spins opposed in all of the Mn–Mn pairs at 4.57 Å and none at 10.68 Å", "energy_meV_per_magnetic_atom": 2.6}]}, "ground_state": {"method": "r²SCAN", "program": "dft", "energy_above_hull_meV_per_atom": 97}, "notes_on_the_results": {"notes": ["By their coarse meshes of k-points, the list's energies can be several meV off.", "The polarisation is averaged over about 0.1 eV, and is negative since it favours the minority spin.", "The magnetic order is undecided, since the lowest states are too close to rank with confidence. One of them has opposed spins and no net moment, and the values are for another.", "This is the lowest state found from eight collinear starts. The list's distances and energies, per Mn, are from rougher runs with fewer k-points, on the structure relaxed from parallel spins. With the two compared states relaxed and with the full k-points, the best other state lies 5.3 meV per Mn higher. The comparison of the orders leaves out another run of the search, which is antiferromagnetic, with a net 0.0 μB per formula unit, and lies 1.1 meV per Mn above this state, though it has 88% of this state's k-points and is from another build of the DFT code. The list leaves out further states, from +4.6 up."]}}